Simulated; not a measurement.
{"formula": "ZnGa2Al", "space_group": "P4/mmm", "property": "Bader charges", "method": {"name": "r²SCAN, with Bader's analysis of the density", "program": "our DFT code", "known_error": "In our tests on over 100 crystals, our DFT code's and VASP's mean charges of an element differed by 0.01 e in the median, and by about 0.3 e at most, in perchlorates, where our DFT code's match a calculation with all the electrons."}, "notes": ["A Bader charge is not an oxidation state: in a salt it's usually smaller, and in an alloy it also counts how the atoms share the space.", "Our own script averages the atoms' charges, and gives any maximum of the density on a bond between two like atoms of a non-metal or metalloid to those atoms.", "Electrons between the atoms, as in an electride, count as an atom's unless the density has a maximum there."], "values": {"mean_charges_e": {"Zn": 0.08, "Ga": -0.32, "Al": 0.56}, "mean_basin_volumes_Å3": {"Zn": 14.9, "Ga": 18.0, "Al": 13.9}}, "structure": {"cell": {"a": 2.878, "c": 7.84}, "sites": [["Zn", "1a", 0, 0, 0], ["Ga", "2h", 0.5, 0.5, 0.2469], ["Al", "1b", 0, 0, 0.5]], "relaxed_in": "r²SCAN", "starting_structure": "a calculated one from the Alexandria database"}, "ground_state": {"method": "r²SCAN", "program": "our DFT code", "energy_above_hull_meV_per_atom": 101, "magnetic_order": "none"}, "run_times": {"this_property": ["Our DFT code, r²SCAN single point with Bader charges (4 atoms, 3,072 k-points): 17 s on 4 vCPUs (AMD EPYC)."]}}